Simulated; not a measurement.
{"title": "First ligand exchange, on hydroxylated α-Al₂O₃(0001), with 15.3 bridging OH per nm²: WF₆ binds at O–H and loses F as HF", "sort": "first ligand exchange", "process": "Steps of this sort occur in a precursor's half-cycle of atomic layer deposition. These molecules and this surface are one of many combinations that were calculated for comparison, and need not be a working process.", "equation": "O–H* + WF₆ → O–WF₅* + HF", "notation": "A star marks what is bound to the surface.", "surface": "hydroxylated α-Al₂O₃(0001), with 15.3 bridging OH per nm²", "molecules": ["WF₆, tungsten hexafluoride", "HF, hydrogen fluoride"], "series": [{"series": "on several surfaces: WF₆ binds at X–H and loses F as HF", "what_changes": "the surface", "here": "hydroxylated α-Al₂O₃(0001), with 15.3 bridging OH per nm²"}, {"series": "on hydroxylated α-Al₂O₃(0001), with 15.3 bridging OH per nm²: MF₆ binds at O–H and loses F as HF", "what_changes": "the central atom M", "here": "W"}, {"series": "on hydroxylated α-Al₂O₃(0001), with 15.3 bridging OH per nm²: WL₆ binds at O–H and loses L as HL", "what_changes": "the ligand L", "here": "F"}, {"series": "on hydroxylated α-Al₂O₃(0001), with 15.3 bridging OH per nm²: WF₆ loses one F after another, the first as it arrives from the gas", "what_changes": "the number of ligands already lost", "here": 0}], "method": {"slab": "The slab was cut from the bulk crystal, with 4 Al–O₃–Al layers, of which the lowest is held. Each outer Al was replaced by three H. Its back is bare and relaxed. The cell has r²SCAN+rVV10's own lattice constants. For this record DFT relaxed all but the 35 held atoms of the slab's 154 (Al₄₉H₂₁O₈₄), in a periodic cell of 12.58 by 12.58 Å at 120° (1.37 nm²) that is 25 Å high.", "dft": "Plane-wave PAW DFT in our DFT code, with a cutoff of 570 eV (around which the plane waves fade out), the Γ point alone, Gaussian smearing of 0.01 eV and a dipole correction. Each gas is one molecule in a box, at the same cutoff. Structures were converged on r²SCAN+rVV10's own forces, to 0.03 eV/Å unless a doubt says otherwise, by our optimiser, in which a learned potential only chooses the next point. Each energy is then a single point with a search for lower electronic states, magnetic ones included. The values in HSE06-D3(BJ), rev-vdW-DF2, RPBE and ωB97M-V are such single points on r²SCAN+rVV10's structures, and not those methods' own minima or saddles. RPBE has no dispersion term, so can put a state that dispersion binds, as it does a large adsorbed molecule, far too high.", "search": "Paths were searched with the potential PET-MAD (PET-MAD-S 1.6, learned from r²SCAN without spin), with D3(BJ) added. From 28 choices of reacting atoms it relaxed 207 poses with the bonds half made, tried to climb from 32 of them to saddles, and drove the bonds from 20 other starts, and found 19 paths, repeats included. The choices were of these sorts: at an OH bonded to two Al, with that group's own hydrogen; at an OH bonded to two Al, with the proton of a neighbour, an OH bonded to two Al; at an OH bonded to two Al, with that group's own hydrogen, from a start that also touches an OH bonded to two Al. A second learned potential made 184 further searches for saddles and relaxed 200 poses of the adsorbed gas. 3 of the lowest paths were then tried in DFT. The record gives one that runs downhill from the gas if there is one, and otherwise the lowest, preferring those without side reactions. Each saddle has a negative curvature in DFT, and was followed down on both sides. A lower path, or another reaction altogether, may exist. Any barrier between the gas and the path's start wasn't searched for in DFT.", "zero_point_terms": "They are harmonic, from the vibrations of 15 atoms at and around the reacting bonds, with all the others held. Each is for r²SCAN+rVV10's own states, and needn't suit a method whose value is between others.", "warnings": "The optimiser's points go through the program's interface for dynamics, which can warn of a trajectory's energy whenever the search jumps to an unrelated structure. A real change of electronic state at a given structure shows against its single point, and is then listed as a doubt."}, "known_errors": ["This sort of step missed our check against measurements. Against 4 measured apparent activation energies, of silanes with silica's OH and of water with Al–CH₃, with zero-point terms added, r²SCAN+rVV10 was off by 0.27 eV on average (31% of their mean size), and too low in 2. On the same structures the error was 0.26 eV (30%) in HSE06-D3(BJ), 0.28 eV (33%) in rev-vdW-DF2, 0.48 eV (56%) in RPBE. Of 5 differences over 0.3 eV between those cases, r²SCAN+rVV10 had the right sign in 3, and was off by 0.45 eV (55%) on average. One reference was measured in supercritical CO₂, and one is our slope through two measured rates. No barrier of a metal precursor, or on a nitride, was checked. As a rough test of energies, one molecule's ligand exchanges in r²SCAN+rVV10 released this share of a whole cycle's measured heat, which includes the film's condensation: 72% for Al₂O₃.", "In 97 random steps of this kind, searched with one potential, a second search with twice the tries found a path more than 0.1 eV lower, or one with no barrier, in 16, where barriers averaged 0.9 eV. Three slower ones hadn't ended, and neither search can find a mechanism that wasn't among its routes.", "On our structures, mostly of non-metals, VASP's single points repeated 133 of r²SCAN+rVV10's barriers to 0.008 eV on average (1% of their mean size), and 159 reaction energies to 0.012 eV (1%). A finer k-mesh moved such values by under 0.01 eV on average (under 1%), and by 0.17 eV at most.", "Energies are electronic ones, extrapolated to no smearing, with no zero-point, thermal or entropy terms and no spin–orbit coupling. They hold for this slab and coverage, and the slab's size wasn't varied for this case."], "reacting_bonds": {"site_and_mechanism": "at an OH bonded to two Al, with the proton of a neighbour, an OH bonded to two Al", "bonds_to_form": ["H144–F156", "W155–O128"], "bonds_to_break": ["O124–H144"], "pairs_that_the_search_drew_together": ["H151–O124"], "bonds_free_to_break_or_stay": ["W155–F156", "O128–H151"]}, "outcome": "Two saddles were found on the path. The path's largest rise is from intermediate 1 to the products apart.", "values": [{"quantity": "barrier", "definition": "The energy of saddle 2 less that of intermediate 1. It's the path's largest rise from a minimum to a later saddle. In RPBE, another of the path's saddles or minima gives a larger value, which is the one given.", "eV": {"r²SCAN+rVV10": 0.5, "HSE06-D3(BJ)": 0.35, "rev-vdW-DF2": 0.43, "RPBE": 0.2, "ωB97M-V": 0.47}, "agreement": "The slab's 4 methods with dispersion span 0.15 eV, or 30% of r²SCAN+rVV10's value.", "zero_point_term_to_add_eV": {"r²SCAN+rVV10": -0.03}}, {"quantity": "saddle's energy from the gas", "definition": "The energy of saddle 1 less that of the reactants apart. It's negative where the saddle lies below the gas's level.", "eV": {"r²SCAN+rVV10": -0.71, "HSE06-D3(BJ)": -0.62, "rev-vdW-DF2": -0.5, "RPBE": 0.83, "ωB97M-V": -0.57}, "agreement": "The slab's 4 methods with dispersion agree on the sign, and span 0.21 eV, or 30% of r²SCAN+rVV10's value. RPBE, without dispersion, has the opposite sign to r²SCAN+rVV10.", "zero_point_term_to_add_eV": {"r²SCAN+rVV10": -0.1}}, {"quantity": "reverse barrier, out of an earlier well", "definition": "The energy of saddle 1 less that of intermediate 1. It's the largest such rise on the way back from the path's end. In HSE06-D3(BJ) and RPBE, another of the path's saddles or minima gives a larger value, which is the one given. Intermediate 1 comes before the step's own change is complete, and from the path's end back to it the largest rise is only 0.31 eV in r²SCAN+rVV10.", "eV": {"r²SCAN+rVV10": 0.72, "HSE06-D3(BJ)": 0.81, "rev-vdW-DF2": 0.68, "RPBE": 1.03, "ωB97M-V": 0.78}, "agreement": "The slab's 4 methods with dispersion span 0.13 eV, or 18% of r²SCAN+rVV10's value.", "zero_point_term_to_add_eV": {"r²SCAN+rVV10": -0.12}}, {"quantity": "largest rise", "definition": "Each method's own largest rise from one state to a later one, between the reactants and the products, among the states that it calculated. In r²SCAN+rVV10 it's from intermediate 1 to the products apart.", "eV": {"r²SCAN+rVV10": 0.93, "HSE06-D3(BJ)": 0.68, "rev-vdW-DF2": 0.74, "RPBE": 0.83, "ωB97M-V": 0.79}, "agreement": "The slab's 4 methods with dispersion span 0.25 eV, or 27% of r²SCAN+rVV10's value.", "zero_point_term_to_add_eV": {"r²SCAN+rVV10": -0.12}}, {"quantity": "adsorption energy", "definition": "The energy of the path's start less that of the reactants apart. It's negative where the gas binds. The value includes a change of the surface's own, in which Al100–O128 parted. Only places near the reacting sites were searched.", "eV": {"r²SCAN+rVV10": -0.89, "HSE06-D3(BJ)": -0.83, "rev-vdW-DF2": -0.64, "RPBE": 0.63, "ωB97M-V": -0.79}, "agreement": "The slab's 4 methods with dispersion agree on the sign, and span 0.25 eV, or 28% of r²SCAN+rVV10's value. RPBE, without dispersion, has the opposite sign to r²SCAN+rVV10.", "zero_point_term_to_add_eV": {"r²SCAN+rVV10": -0.01}}, {"quantity": "reaction energy", "definition": "The energy of the products apart less that of the reactants apart. It's negative where the step releases energy. The surface after was relaxed from this path's end, and may not be in its lowest form.", "eV": {"r²SCAN+rVV10": -0.5, "HSE06-D3(BJ)": -0.76, "rev-vdW-DF2": -0.44, "RPBE": 0.17, "ωB97M-V": -0.56}, "agreement": "The slab's 4 methods with dispersion agree on the sign, and span 0.32 eV, or 64% of r²SCAN+rVV10's value. RPBE, without dispersion, has the opposite sign to r²SCAN+rVV10.", "zero_point_term_to_add_eV": {"r²SCAN+rVV10": -0.1}}, {"quantity": "reaction energy to the lowest product found", "definition": "The same equation's energy, to the lowest product of a separate search over sites and conformers, which a learned potential proposed and DFT relaxed. No path to that product was calculated. This case's series take this value. Its route or site, before it relaxed: at an OH bonded to two Al, with that group's own hydrogen. In it O114 is bonded to W155 and Al110; W155 is bonded to O114, F159, F161, F158, F160 and F157.", "eV": {"r²SCAN+rVV10": -0.55, "HSE06-D3(BJ)": -0.82, "rev-vdW-DF2": -0.48, "RPBE": 0.14, "ωB97M-V": -0.64}, "agreement": "The slab's 4 methods with dispersion agree on the sign, and span 0.34 eV, or 62% of r²SCAN+rVV10's value. RPBE, without dispersion, has the opposite sign to r²SCAN+rVV10."}, {"quantity": "reaction energy before anything leaves", "definition": "The energy of the path's end less that of the reactants apart.", "eV": {"r²SCAN+rVV10": -1.23, "HSE06-D3(BJ)": -1.43, "rev-vdW-DF2": -1.12, "RPBE": -0.2, "ωB97M-V": -1.2}, "agreement": "The slab's 4 methods with dispersion agree on the sign, and span 0.31 eV, or 25% of r²SCAN+rVV10's value. RPBE, without dispersion, has the same sign as r²SCAN+rVV10.", "zero_point_term_to_add_eV": {"r²SCAN+rVV10": -0.02}}, {"quantity": "desorption energy of what leaves", "definition": "The energy of the products apart less that of the path's end. It includes the surface's relaxation afterwards, and no barrier to it was searched for.", "eV": {"r²SCAN+rVV10": 0.73, "HSE06-D3(BJ)": 0.68, "rev-vdW-DF2": 0.68, "RPBE": 0.37, "ωB97M-V": 0.64}, "agreement": "The slab's 4 methods with dispersion agree on the sign, and span 0.09 eV, or 12% of r²SCAN+rVV10's value. RPBE, without dispersion, has the same sign as r²SCAN+rVV10.", "zero_point_term_to_add_eV": {"r²SCAN+rVV10": -0.08}}], "rate_constants": {"about": "log₁₀ of rates in s⁻¹ over one saddle at one site, by harmonic transition-state theory. Each takes its method's energies, and r²SCAN+rVV10's quantum vibrations of the atoms that the zero-point terms cover, with those under 50 cm⁻¹ raised to that. The spread is that of the methods with dispersion. It isn't the whole error, since tunnelling, other paths, anharmonic motion and the other atoms' entropy are left out. None is given where a barrier is too low for the theory, or from a molecule that the method binds by under 3kT. They haven't been checked against measurements, and aren't rates of growth or etching.", "tables": [{"of": "From intermediate 1 over saddle 2. In RPBE another saddle or minimum gives a larger rise, so there the step is probably slower. The products lie above this saddle, so the whole step can be far slower.", "rates": [{"celsius": 100, "log10_per_second": {"r²SCAN+rVV10": 7.0, "HSE06-D3(BJ)": 9.0, "rev-vdW-DF2": 8.0, "RPBE": null, "ωB97M-V": 7.4}, "spread_in_decades": 2.0}, {"celsius": 200, "log10_per_second": {"r²SCAN+rVV10": 8.4, "HSE06-D3(BJ)": 10.0, "rev-vdW-DF2": 9.2, "RPBE": null, "ωB97M-V": 8.8}, "spread_in_decades": 1.6}, {"celsius": 300, "log10_per_second": {"r²SCAN+rVV10": 9.3, "HSE06-D3(BJ)": 10.7, "rev-vdW-DF2": 10.0, "RPBE": null, "ωB97M-V": 9.6}, "spread_in_decades": 1.4}, {"celsius": 400, "log10_per_second": {"r²SCAN+rVV10": 10.0, "HSE06-D3(BJ)": 11.2, "rev-vdW-DF2": 10.6, "RPBE": null, "ωB97M-V": 10.2}, "spread_in_decades": 1.2}]}, {"of": "Backwards from intermediate 1 over saddle 1. In HSE06-D3(BJ) and RPBE another saddle or minimum gives a larger rise, so there the step is probably slower.", "rates": [{"celsius": 100, "log10_per_second": {"r²SCAN+rVV10": 4.8, "HSE06-D3(BJ)": 4.0, "rev-vdW-DF2": 5.3, "RPBE": null, "ωB97M-V": 3.9}, "spread_in_decades": 1.4}, {"celsius": 200, "log10_per_second": {"r²SCAN+rVV10": 6.6, "HSE06-D3(BJ)": 6.0, "rev-vdW-DF2": 7.0, "RPBE": null, "ωB97M-V": 5.9}, "spread_in_decades": 1.1}, {"celsius": 300, "log10_per_second": {"r²SCAN+rVV10": 7.7, "HSE06-D3(BJ)": 7.2, "rev-vdW-DF2": 8.1, "RPBE": null, "ωB97M-V": 7.2}, "spread_in_decades": 0.9}, {"celsius": 400, "log10_per_second": {"r²SCAN+rVV10": 8.6, "HSE06-D3(BJ)": 8.1, "rev-vdW-DF2": 8.8, "RPBE": null, "ωB97M-V": 8.1}, "spread_in_decades": 0.7}]}]}, "notes": ["Where two minima follow each other on the path, the saddle between them wasn't located. They can differ in conformation or in bonding.", "HSE06-D3(BJ)'s values are less sure, since the program warned of saddle 2 (dispersion reference change)."], "states": {"about": "All of these are r²SCAN+rVV10's, unless a key names another method. An atom's number is its place in the cell, and a bonded neighbour is any atom within about 1.3 times the sum of the covalent radii, which at a saddle can be a mere contact. Energies count from the surface before the step, with any arriving gas far away. An imaginary wavenumber is from DFT's curvature along a direction that the optimiser's model gave, so its size is a lower limit. Stiff vibrations are the harmonic ones above 1300 cm⁻¹, of the atoms around the reacting bonds alone. A slab's gap and edges are those of the whole thin slab at its k-points, surface states and underside included, so they aren't the material's own. Where a molecule has no bound empty level, its LUMO is a state of its box. The dipole is the whole cell's, and is positive where its positive end is on top.", "in_order": [{"state": "the surface before the step", "is": "a minimum", "lengths_Å": {"O124–H144": 0.96, "H151–O124": 2.08, "O128–H151": 0.97}, "stiff_vibrations_per_cm": [3614, 3894], "bonded_neighbours_Å": {"O124": "H144 0.96, Al110 1.82, Al103 1.93", "O128": "H151 0.97, Al109 1.82, Al100 1.93", "H144": "O124 0.96", "H151": "O128 0.97"}, "bader_charges_e": {"O124": -1.44, "O128": -1.5, "H144": 0.57, "H151": 0.62}, "gap_eV": {"r²SCAN+rVV10": 5.0, "HSE06-D3(BJ)": 5.69}, "band_edges_from_the_vacuum_eV": {"r²SCAN+rVV10": {"highest_filled": -5.57, "lowest_empty": -0.57}, "HSE06-D3(BJ)": {"highest_filled": -6.32, "lowest_empty": -0.63}}, "dipole_e_Å": 0.84}, {"state": "the arriving gas", "is": "a molecule of WF₆", "lengths_Å": {"W155–F156": 1.84}, "bonded_neighbours_Å": {"W155": "F161 1.84, F160 1.84, F159 1.84, F156 1.84, F157 1.84, F158 1.84", "F156": "W155 1.84"}, "bader_charges_e": {"W155": 3.51, "F156": -0.58}, "homo_lumo_gap_eV": {"r²SCAN+rVV10": 5.94, "HSE06-D3(BJ)": 7.39}}, {"state": "the path's start", "is": "a minimum", "energy_eV": -0.89, "lengths_Å": {"H144–F156": 1.94, "W155–O128": 1.96, "O124–H144": 0.96, "H151–O124": 2.32, "W155–F156": 1.9, "O128–H151": 1.04}, "stiff_vibrations_per_cm": [1376, 2420, 3837], "bonded_neighbours_Å": {"O124": "H144 0.96, Al110 1.79, Al103 1.88", "O128": "H151 1.04, W155 1.96, Al109 2.03", "H144": "O124 0.96", "H151": "O128 1.04", "W155": "F160 1.84, F156 1.90, F159 1.91, F157 1.91, F161 1.92, F158 1.93, O128 1.96", "F156": "W155 1.90"}, "bader_charges_e": {"O124": -1.48, "O128": -1.31, "H144": 0.62, "H151": 0.66, "W155": 3.44, "F156": -0.63, "sum over the atoms from the gas": -0.35}, "gap_eV": {"r²SCAN+rVV10": 2.19, "HSE06-D3(BJ)": 3.26}, "dipole_e_Å": -0.19, "other_bonds_since_the_reactants": "Al100–O128 parted"}, {"state": "saddle 1", "is": "a saddle", "energy_eV": -0.71, "lengths_Å": {"H144–F156": 1.9, "W155–O128": 1.92, "O124–H144": 0.97, "H151–O124": 1.34, "W155–F156": 1.91, "O128–H151": 1.18}, "angles_deg": {"O124–H144–F156": 130, "W155–F156–H144": 114, "F156–W155–O128": 89, "H151–O128–W155": 109}, "imaginary_wavenumber_per_cm": 813, "stiff_vibrations_per_cm": [1592, 3718], "bonded_neighbours_Å": {"O124": "H144 0.97, Al110 1.87, Al103 2.09", "O128": "H151 1.18, W155 1.92, Al109 2.11", "H144": "O124 0.97", "H151": "O128 1.18", "W155": "F160 1.85, F156 1.91, F157 1.91, F159 1.92, F158 1.93, F161 1.93, O128 1.92", "F156": "W155 1.91"}, "bader_charges_e": {"O124": -1.4, "O128": -1.28, "H144": 0.63, "H151": 0.64, "W155": 3.43, "F156": -0.64}, "gap_eV": {"r²SCAN+rVV10": 2.54, "HSE06-D3(BJ)": 3.63}, "dipole_e_Å": -0.34, "other_bonds_since_the_reactants": "Al100–O128 parted"}, {"state": "intermediate 1", "is": "a minimum", "energy_eV": -1.43, "lengths_Å": {"H144–F156": 1.72, "W155–O128": 1.83, "O124–H144": 0.98, "H151–O124": 1.02, "W155–F156": 1.96, "O128–H151": 2.38}, "stiff_vibrations_per_cm": [1686, 2737, 3457], "bonded_neighbours_Å": {"O124": "H144 0.98, H151 1.02, Al110 1.95, Al103 2.11", "O128": "W155 1.83, Al109 1.92", "H144": "O124 0.98", "H151": "O124 1.02", "W155": "O128 1.83, F160 1.86, F157 1.93, F159 1.93, F161 1.94, F158 1.95, F156 1.96", "F156": "W155 1.96"}, "bader_charges_e": {"O124": -1.39, "O128": -1.24, "H144": 0.67, "H151": 0.66, "W155": 3.41, "F156": -0.68}, "gap_eV": {"r²SCAN+rVV10": 3.52, "HSE06-D3(BJ)": 4.64}, "dipole_e_Å": -0.64, "other_bonds_since_the_reactants": "Al100–O128 parted"}, {"state": "saddle 2", "is": "a saddle", "energy_eV": -0.92, "lengths_Å": {"H144–F156": 0.98, "W155–O128": 1.79, "O124–H144": 1.52, "H151–O124": 0.98, "W155–F156": 2.92, "O128–H151": 2.43}, "angles_deg": {"O124–H144–F156": 164, "W155–F156–H144": 100, "F156–W155–O128": 88, "H151–O128–W155": 109}, "imaginary_wavenumber_per_cm": 87, "stiff_vibrations_per_cm": [2947, 3507], "bonded_neighbours_Å": {"O124": "H151 0.98, Al110 1.84, Al103 1.95", "O128": "W155 1.79, Al109 2.00", "H144": "F156 0.98", "H151": "O124 0.98", "W155": "O128 1.79, F160 1.87, F161 1.88, F158 1.88, F157 1.88, F159 1.89", "F156": "H144 0.98"}, "bader_charges_e": {"O124": -1.47, "O128": -1.15, "H144": 0.73, "H151": 0.62, "W155": 3.38, "F156": -0.78}, "gap_eV": {"r²SCAN+rVV10": 2.71, "HSE06-D3(BJ)": 3.84}, "dipole_e_Å": -0.4, "other_bonds_since_the_reactants": "Al100–O128 parted"}, {"state": "intermediate 2", "is": "a minimum", "energy_eV": -1.22, "lengths_Å": {"H144–F156": 0.97, "W155–O128": 1.78, "O124–H144": 1.54, "H151–O124": 0.98, "W155–F156": 4.18, "O128–H151": 2.45}, "other_bonds_since_the_reactants": "Al100–O128 parted"}, {"state": "the path's end", "is": "a minimum", "energy_eV": -1.23, "lengths_Å": {"H144–F156": 0.98, "W155–O128": 1.78, "O124–H144": 2.69, "H151–O124": 0.97, "W155–F156": 5.03, "O128–H151": 2.45}, "stiff_vibrations_per_cm": [2935, 3660], "bonded_neighbours_Å": {"O124": "H151 0.97, Al110 1.81, Al103 1.88", "O128": "W155 1.78, Al109 1.99", "H144": "F156 0.98", "H151": "O124 0.97", "W155": "O128 1.78, F161 1.86, F158 1.86, F157 1.88, F160 1.88, F159 1.88", "F156": "H144 0.98"}, "bader_charges_e": {"O124": -1.49, "O128": -1.14, "H144": 0.72, "H151": 0.61, "W155": 3.38, "F156": -0.79}, "gap_eV": {"r²SCAN+rVV10": 2.28, "HSE06-D3(BJ)": 3.41}, "dipole_e_Å": -0.44, "other_bonds_since_the_reactants": "Al100–O128 parted"}, {"state": "the surface after the step", "is": "a minimum", "lengths_Å": {"W155–O128": 1.78, "H151–O124": 0.97, "O128–H151": 2.47}, "stiff_vibrations_per_cm": [3664], "bonded_neighbours_Å": {"O124": "H151 0.97, Al110 1.80, Al103 1.89", "O128": "W155 1.78, Al109 2.00", "H151": "O124 0.97", "W155": "O128 1.78, F161 1.86, F158 1.86, F157 1.88, F159 1.88, F160 1.89"}, "bader_charges_e": {"O124": -1.49, "O128": -1.12, "H151": 0.61, "W155": 3.38}, "gap_eV": {"r²SCAN+rVV10": 2.16, "HSE06-D3(BJ)": 3.29}, "band_edges_from_the_vacuum_eV": {"r²SCAN+rVV10": {"highest_filled": -6.88, "lowest_empty": -4.72}, "HSE06-D3(BJ)": {"highest_filled": -7.67, "lowest_empty": -4.38}}, "dipole_e_Å": -0.16, "other_bonds_since_the_reactants": "Al100–O128 parted"}, {"state": "the leaving gas", "is": "a molecule of HF", "lengths_Å": {"H144–F156": 0.92}, "stiff_vibrations_per_cm": [4092], "bonded_neighbours_Å": {"H144": "F156 0.92", "F156": "H144 0.92"}, "bader_charges_e": {"H144": 0.72, "F156": -0.72}, "homo_lumo_gap_eV": {"r²SCAN+rVV10": 9.74, "HSE06-D3(BJ)": 10.74}}]}, "structures": {"about": "Positions in Å of the reacting groups and the atoms that hold them, with the vacuum along +z. The slab is periodic in its plane, so two bonded atoms may be printed a cell apart. The minima and saddles are r²SCAN+rVV10's.", "the path's start": "Al103 5.40 8.30 11.40; Al109 3.62 3.06 11.72; Al110 2.71 7.78 11.74; O124 4.25 7.33 12.53; O128 3.56 4.57 13.08; H144 4.43 7.30 13.47; H151 4.45 5.04 12.81; W155 3.50 4.51 15.04; F156 4.55 6.10 15.00; F157 3.60 2.60 15.05; F158 5.36 4.00 15.01; F159 1.73 3.83 14.89; F160 3.52 4.49 16.88; F161 2.29 6.00 15.13", "saddle 1": "Al103 5.42 8.27 11.35; Al109 3.62 3.13 11.73; Al110 2.66 7.78 11.71; O124 4.18 7.12 12.58; O128 3.47 4.77 13.05; H144 4.37 7.35 13.50; H151 3.93 5.81 12.73; W155 3.48 4.66 14.97; F156 4.58 6.22 15.01; F157 3.52 2.75 14.93; F158 5.32 4.08 15.00; F159 1.66 4.03 14.96; F160 3.46 4.64 16.82; F161 2.32 6.20 15.02", "saddle 2": "Al103 5.42 8.31 11.38; Al109 3.60 3.08 11.74; Al110 2.72 7.77 11.72; O124 4.27 7.29 12.58; O128 3.29 4.42 13.20; H144 4.63 7.17 14.05; H151 4.55 6.36 12.46; W155 3.28 4.38 14.98; F156 4.86 6.82 14.94; F157 3.45 2.51 15.12; F158 5.15 4.24 15.02; F159 1.48 3.81 15.14; F160 3.46 4.63 16.83; F161 2.42 6.05 15.04", "the path's end": "Al103 5.40 8.31 11.39; Al109 3.60 3.08 11.75; Al110 2.74 7.77 11.74; O124 4.29 7.36 12.58; O128 3.30 4.41 13.20; H144 6.44 8.11 14.01; H151 4.57 6.44 12.66; W155 3.32 4.46 14.98; F156 6.21 8.57 14.84; F157 3.72 2.63 15.06; F158 5.13 4.86 15.13; F159 1.48 4.06 15.09; F160 3.28 4.38 16.86; F161 2.84 6.26 15.08"}, "notes_on_the_results": {"doubts": ["The barrier counts from intermediate 1, in which a bond has already changed, and which lies 0.54 eV below the whole adsorbed gas."]}, "run_times": ["search for the step's paths with the learned potential PET-MAD and D3(BJ) (161 atoms): 6,359 s on 16 vCPUs (Intel Xeon).", "first guesses at the step's saddles with the learned potential PET-MAD and D3(BJ) (161 atoms): 424 s on 16 vCPUs (Intel Xeon).", "searches for saddles and their ends with a learned potential, and not DFT, 3 runs (161 atoms): 45 to 393 s each on one shared H100.", "turning groups about their bonds, with no energies: 2 s on 4 vCPUs (Intel Xeon).", "relaxations with a learned potential, and not DFT, 2 runs (159 to 161 atoms): 22 to 50 s each on one shared H100.", "checks of the proposed structures with the learned potential PET-MAD and D3(BJ), 2 runs (161 atoms): 37 to 2,602 s each on 8 vCPUs (AMD EPYC).", "r²SCAN+rVV10 relaxation in our DFT code, with the learned potential PET-MAD choosing the steps, 10 runs (154 to 161 atoms): 36 to 165 s each on 16 vCPUs (AMD EPYC, Intel Xeon).", "r²SCAN+rVV10 single point in our DFT code, with a search for lower electronic states, 16 runs (154 to 161 atoms): 67 to 146 s each on 16 vCPUs (AMD EPYC).", "r²SCAN+rVV10 relaxation of a molecule in our DFT code, with the learned potential PET-MAD choosing the steps, 2 runs (2 to 7 atoms): 19 to 21 s each on 8 vCPUs (AMD EPYC).", "r²SCAN+rVV10 single point of a molecule in our DFT code, with a search for lower electronic states, 2 runs (2 to 7 atoms): 17 to 31 s each on 8 vCPUs (AMD EPYC, Intel Xeon).", "r²SCAN+rVV10 search for saddles and their ends in our DFT code, with the learned potential PET-MAD choosing the steps (161 atoms): 1,897 s on 16 vCPUs (AMD EPYC).", "search for the lowest product with the learned potential PET-MAD and D3(BJ) (161 atoms): 471 s on 16 vCPUs (Intel Xeon).", "rev-vdW-DF2 single point in our DFT code, with a search for lower electronic states, 2 runs (154 to 159 atoms): 59 to 67 s each on 16 vCPUs (AMD EPYC).", "RPBE single point in our DFT code, with a search for lower electronic states, 2 runs (154 to 159 atoms): 33 to 46 s each on 16 vCPUs (AMD EPYC).", "HSE06-D3(BJ) single point in our DFT code, with a search for lower electronic states, 2 runs (154 to 159 atoms): 13 to 18 s each on one H200.", "ωB97M-V single point in our DFT code, with a search for lower electronic states, 2 runs (154 to 159 atoms): 21 to 24 s each on one H200.", "rev-vdW-DF2 single point of a molecule in our DFT code, with a search for lower electronic states, 2 runs (2 to 7 atoms): 14 to 18 s each on 8 vCPUs (AMD EPYC).", "RPBE single point of a molecule in our DFT code, with a search for lower electronic states, 2 runs (2 to 7 atoms): 9 to 11 s each on 8 vCPUs (AMD EPYC, Intel Xeon).", "HSE06-D3(BJ) single point of a molecule in our DFT code, with a search for lower electronic states (7 atoms): 12 s on one H200.", "ωB97M-V single point of a molecule in our DFT code, with a search for lower electronic states (7 atoms): 14 s on one H200.", "HSE06-D3(BJ) single point of a molecule in our DFT code, with a search for lower electronic states (2 atoms): 22 s on 8 vCPUs (AMD EPYC).", "ωB97M-V single point of a molecule in our DFT code, with a search for lower electronic states (2 atoms): 52 s on 8 vCPUs (Intel Xeon).", "rev-vdW-DF2 single points on 6 structures in our DFT code, with a search for lower electronic states (161 atoms): 317 s on 16 vCPUs (AMD EPYC).", "RPBE single points on 6 structures in our DFT code, with a search for lower electronic states (161 atoms): 241 s on 16 vCPUs (AMD EPYC).", "HSE06-D3(BJ) single points on 6 structures in our DFT code, with a search for lower electronic states (161 atoms): 80 s on one H200.", "ωB97M-V single points on 6 structures in our DFT code, with a search for lower electronic states (161 atoms): 166 s on one H200.", "r²SCAN+rVV10 force constants by finite differences in our DFT code, 7 runs (154 to 161 atoms): 455 to 1,098 s each on 16 vCPUs (AMD EPYC).", "r²SCAN+rVV10 force constants by finite differences in our DFT code, 2 runs (2 to 7 atoms): 46 to 131 s each on 8 vCPUs (AMD EPYC)."]}